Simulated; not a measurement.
{"formula": "Ba2Pd4ZnGa3", "space_group": "P-4m2", "property": "relaxed structure and formation energy", "method": {"name": "r²SCAN", "program": "dft", "known_error": "On alloys and other crystals with few anions or none in our tests, it missed measured formation enthalpies by 0.05 eV per atom and volumes by 1.5% on average. Its competing phases and elements may have used any of our builds. Put on one zero, their energies agreed within 0.13 meV per atom in nine of ten, but about one magnetic run in fifty ended in another state."}, "notes": ["A learned potential took the relaxation's first steps, and DFT finished it. No distortion of lower symmetry was looked for, except any that an order of spins or orbitals brings, so the crystal may be unstable against one.", "The hull is built from a list of measured and predicted phases of these elements, in the same method. Most of those were relaxed by a learned potential and then loosely by DFT, which in a few left the potential's cell as it was.", "In our tests the cohesive energies of 22 transition metals missed by 0.4 eV per atom on average, and a compound carries its elements' errors in proportion.", "The states at the Fermi level are averaged over about 0.1 eV.", "A label such as Pd1 counts that element's sites, in the structure's order.", "Our list of phases has no other structure of this formula, so none was compared."], "structure": {"cell": {"a": 4.526, "c": 10.337}, "sites": [["Ba", "2g", 0, 0.5, 0.2485], ["Pd", "1a", 0, 0, 0], ["Pd", "1b", 0.5, 0.5, 0], ["Pd", "2g", 0, 0.5, 0.6254], ["Zn", "1c", 0.5, 0.5, 0.5], ["Ga", "1d", 0, 0, 0.5], ["Ga", "2g", 0, 0.5, 0.8836]], "relaxed_in": "r²SCAN", "before_relaxation": {"source": "a calculated one from the Alexandria database", "space_group": "P-4m2", "cell": {"a": 4.561, "c": 10.443}, "sites": [["Ba", "2g", 0, 0.5, 0.2475], ["Pd", "1a", 0, 0, 0], ["Pd", "1b", 0.5, 0.5, 0], ["Pd", "2g", 0, 0.5, 0.6263], ["Zn", "1c", 0.5, 0.5, 0.5], ["Ga", "1d", 0, 0, 0.5], ["Ga", "2g", 0, 0.5, 0.8816]]}}, "values": {"formation_energy_eV_per_atom": -0.672, "energy_above_hull_meV_per_atom": 29, "cohesive_energy_eV_per_atom": 3.72, "band_gap_eV": 0.0, "states_at_fermi_level_per_eV_per_atom": 0.5, "unenhanced_sommerfeld_coefficient_mJ_per_K2_per_mol_of_atoms": 1.19, "density_g_per_cm3": 7.64, "volume_Å3_per_atom": 21.18, "magnetic_order": "none", "dimensions_of_bonding": 3, "is_polar": false, "nearest_neighbours_Å": {"Pd–Ga": 2.56, "Pd–Zn": 2.61, "Ba–Pd": 3.42}, "neighbours": {"Ba": "8 Pd (4 at 3.42 and 4 at 3.46 Å), 2 Zn at 3.45 Å and 6 Ga (2 at 3.45 and 4 at 3.48 Å)", "Pd1 and Pd2": "4 Ga at 2.56 Å, 4 Pd at 3.20 Å and 4 Ba at 3.42 Å", "Pd3": "2 Zn at 2.61 Å, 3 Ga (2 at 2.61 and 1 at 2.67 Å) and 4 Ba at 3.46 Å", "Zn": "4 Pd at 2.61 Å, 4 Ga at 3.20 Å and 4 Ba at 3.45 Å", "Ga1": "4 Pd at 2.61 Å, 4 Zn at 3.20 Å and 4 Ba at 3.45 Å", "Ga2": "5 Pd (4 at 2.56 and 1 at 2.67 Å) and 4 Ba at 3.48 Å"}, "lowest_mixture_of_other_formulas": [{"formula": "BaPd2Ga2", "space_group": "P2_1/c", "share_of_atoms": 0.625, "formation_energy_eV_per_atom": -0.739, "structure_is_by_analogy": true}, {"formula": "BaPd3Zn2", "space_group": "P6/mmm", "share_of_atoms": 0.3, "formation_energy_eV_per_atom": -0.656, "structure_is_from": "Alexandria"}, {"formula": "BaGa2", "space_group": "P6/mmm", "share_of_atoms": 0.075, "formation_energy_eV_per_atom": -0.577, "structure_is_from": "the Materials Project"}], "energy_above_that_mixture_meV_per_atom": 29}, "notes_on_the_results": {"notes": ["The formation energy is relative to bcc Ba, fcc Pd (ferromagnetic in r²SCAN, unlike the real metal; the moments lower that metal by about 10 meV per Pd atom), hcp Zn and α-Ga.", "No lower state came from starting with parallel spins."]}, "run_times": {"relaxation_and_ground_state": ["The learned potential PET-MAD, first guess at the structure, which DFT may not use (10 atoms): 9 s on 4 vCPUs (AMD EPYC).", "r²SCAN single point, 5 runs (10 atoms): from 15 s (144 k-points, light settings) to 31 s (432 k-points) on 4 vCPUs (AMD EPYC), summing to 2.0 min.", "r²SCAN relaxation (10 atoms, 192 k-points, 4 steps): 9 s on 16 vCPUs (AMD EPYC).", "r²SCAN single point with band energies (10 atoms, 216 k-points, bands at 121 k-points): 19 s on 16 vCPUs (AMD EPYC).", "Together these used 16 vCPU-minutes."]}}